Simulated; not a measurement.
{"formula": "Ra3Mn2IrO9", "space_group": "R-3m", "property": "band gap", "method": {"name": "HSE06, without phonons or spin–orbit coupling", "program": "dft", "known_error": "In our tests HSE06 and r²SCAN disagreed on which magnets are half-metals, as on Co₂MnSi and Co₂FeSi, and we have no test of one spin's gap against measurement."}, "notes": ["HSE06 exaggerates a metal's splitting of the spins, and can make a half-metal of one that really has no such gap, or no moments.", "The calculation keeps the crystal's symmetry, so it could miss a gap that needs orbitals or charges to order, or atoms to pair.", "Spin–orbit coupling, which is left out, can open a gap in a partly filled 4d or 5d shell.", "An atomic sphere holds only a third to three quarters of a 4d or 5d ion's spin.", "The remaining notes are on the crystal's structure and ground state.", "Nearly all the compounds of Ra from which the hull is built are copies of like elements' compounds, so a missing competing phase is likelier than usual.", "The magnetic orders were compared without spin–orbit coupling, which is strong on Ir, and can change which is lowest.", "r²SCAN+U can choose the wrong magnetic order, or give one to a crystal that really has none."], "caution": "The crystal's structure or ground state is in some doubt; see the notes after the results.", "structure": {"cell": {"a": 5.863, "c": 21.792}, "sites": [["Ra", "3a", 0, 0, 0], ["Ra", "6c", 0, 0, 0.2193], ["Mn", "6c", 0, 0, 0.3775], ["Ir", "3b", 0, 0, 0.5], ["O", "9e", 0.5, 0, 0], ["O", "18h", 0.1489, 0.8511, 0.5568]], "relaxed_in": "r²SCAN+U (U = 1.7 eV on Mn)", "starting_structure": "a guess, made by putting other elements into another crystal's structure, with its cell estimated from like compounds, by learned potentials and a fit to DFT's volumes"}, "values": {"band_gap_eV": 0.0, "sizes_of_the_largest_moments_within_atomic_spheres_μB": {"Mn": 3.24, "Ir": 0.92, "O": 0.16}}, "ground_state": {"method": "r²SCAN+U", "program": "dft", "energy_above_hull_meV_per_atom": 45, "band_gap_eV": 0.0, "band_gap_with_spin_orbit_eV": 0.0, "magnetic_order": "ferrimagnetic"}, "notes_on_the_results": {"notes": ["The bands touch, cross or nearly do, so any gap is under 0.05 eV.", "The band edges aren't followed once the gap has closed, so how far the bands overlap or have crossed is unknown.", "It is a half-metal in HSE06: the minority spin has a gap of 4.03 eV, with the Fermi level about 1.1 eV above the gap's lower edge.", "In r²SCAN+U it is a half-metal too.", "The remaining notes are on the crystal's structure and ground state.", "The crystal comes out as a metal with its U, which suits insulators: a U favours moments, and an order of charges or orbitals that would open a gap can be missed."]}, "run_times": {"this_property": ["HSE06 single point with band energies, 5 runs (15 atoms, 4×4×4 k-mesh, spin-polarised): from 99 s (bands at 7 k-points) to 2.3 min (bands at 15 k-points) on 32 vCPUs (Intel Xeon), summing to 9.9 min.", "PBEsol+U single point, 7 runs (15 atoms, 16 k-points, spin-polarised): 12 to 49 s each on 4 vCPUs (Intel Xeon), summing to 3.5 min.", "PBEsol+U search for the lowest filling of the orbitals (15 atoms, 16 k-points, spin-polarised, light settings): 17 s on 4 vCPUs (Intel Xeon).", "Together these used 5.5 vCPU-hours."]}}